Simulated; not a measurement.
{"series": "Binding of C₂O₄²⁻, to give La(III) with n × oxalate, at a net charge of +3 − 2n", "what_changes": "the number of ligands, n", "about": "These values are gathered from the members' own records, and the series may have further members that aren't given here. A pair of members is compared in the methods that have both. The methods disagree on it if two put it in opposite orders, each by more than any stated margin, and it's otherwise too close to tell if one is within that margin. Signs are counted likewise. A percentage is null where the mean size is within the margin. Agreement between methods doesn't show that they're right.", "quantities": [{"quantity": "log₁₀ K of binding, with 12 outer waters", "methods_and_checks": ["Single points in def2-TZVPD and SMD water, with any CCSD(T) in a local approximation (DLPNO) and near its basis limit, on B3LYP-D4's structures and vibrations of the lowest forms that a learned potential proposed, at 25 °C. Any CCSD(T) has ωB97M-V's outer waters. All methods share their arrangements, which scatter by about 6 kJ/mol a solute, so small differences between members may be chance. Against 553 binding constants that were measured, or follow from measured constants, ωB97M-V's values with 12 outer waters were 2.5 powers of ten off on average (50% of their mean size), with a mean error of +1.8. The other methods' average misses were: PBE0-D3(BJ) 3.3, r²SCAN-D4 2.9, CCSD(T) 2.5 (on 131). Between like-charged cases that differ only in the ion or the ligand, the 2741 changes were off by 67% of their measured mean size, and 92% of the 1754 of a power of ten or more had the right sign. Within one oxidation state, the 2708 changes were off by 67% of their measured mean size, and 92% of the 1736 of a power of ten or more had the right sign. The check of ωB97M-V, whose marks were 2 powers of ten, 50% and 85%, was missed."], "members": [{"member": "n = 1", "note": "[La(H₂O)₉]³⁺ + C₂O₄²⁻ ⇌ [La(C₂O₄)(H₂O)₆]⁺ + 3 H₂O.", "ωB97M-V": 6.4, "PBE0-D3(BJ)": 9.3, "r²SCAN-D4": 7.2}, {"member": "n = 2", "note": "[La(C₂O₄)(H₂O)₆]⁺ + C₂O₄²⁻ ⇌ [La(C₂O₄)₂(H₂O)₄]⁻ + 2 H₂O.", "ωB97M-V": 4.1, "PBE0-D3(BJ)": 5.2, "r²SCAN-D4": 4.3}], "agreement": {"margin": 0.5, "all methods": {"on_each_member's_sign": {"agree": 2, "disagree": 0}, "on_each_pair's_order": {"agree": 1, "disagree": 0}}, "PBE0-D3(BJ) against ωB97M-V": {"on_each_member's_sign": {"agree": 2, "disagree": 0}, "on_each_pair's_order": {"agree": 1, "disagree": 0}, "mean_difference": 2.0, "mean_absolute_difference_as_percent_of_the_mean_size": 38.1, "mean_absolute_difference_in_changes_between_members_as_percent_of_their_mean_size": 78.3}, "r²SCAN-D4 against ωB97M-V": {"on_each_member's_sign": {"agree": 2, "disagree": 0}, "on_each_pair's_order": {"agree": 1, "disagree": 0}, "mean_difference": 0.5, "mean_absolute_difference_as_percent_of_the_mean_size": 9.5, "mean_absolute_difference_in_changes_between_members_as_percent_of_their_mean_size": 26.1}}}, {"quantity": "log₁₀ K of binding, with no outer waters", "methods_and_checks": ["Single points in def2-TZVPD and SMD water, with any CCSD(T) in a local approximation (DLPNO) and near its basis limit, on B3LYP-D4's structures and vibrations of the lowest forms that a learned potential proposed, at 25 °C. Each species' form was chosen by ωB97M-V, allowing for outer waters, and so needn't be its lowest without them, or in another method. Against 553 binding constants that were measured, or follow from measured constants, ωB97M-V's values with no outer waters were 9.3 powers of ten off on average (185% of their mean size), with a mean error of +9.3. The other methods' average misses were: PBE0-D3(BJ) 10.0, r²SCAN-D4 10.1, LC-ωPBE-D3(BJ) 10.4, CCSD(T) 9.1 (on 188). Between like-charged cases that differ only in the ion or the ligand, the 2741 changes were off by 121% of their measured mean size, and 93% of the 1754 of a power of ten or more had the right sign. Within one oxidation state, the 2708 changes were off by 120% of their measured mean size, and 93% of the 1736 of a power of ten or more had the right sign. The check of ωB97M-V, whose marks were 2 powers of ten, 50% and 85%, was missed."], "members": [{"member": "n = 1", "note": "[La(H₂O)₉]³⁺ + C₂O₄²⁻ ⇌ [La(C₂O₄)(H₂O)₇]⁺ + 2 H₂O.", "ωB97M-V": 12.5, "PBE0-D3(BJ)": 12.2, "r²SCAN-D4": 12.3, "LC-ωPBE-D3(BJ)": 12.4}, {"member": "n = 2", "note": "[La(C₂O₄)(H₂O)₇]⁺ + C₂O₄²⁻ ⇌ [La(C₂O₄)₂(H₂O)₄]⁻ + 3 H₂O.", "ωB97M-V": 8.8, "PBE0-D3(BJ)": 9.3, "r²SCAN-D4": 8.3, "LC-ωPBE-D3(BJ)": 9.8}], "agreement": {"margin": 0.5, "all methods": {"on_each_member's_sign": {"agree": 2, "disagree": 0}, "on_each_pair's_order": {"agree": 1, "disagree": 0}}, "PBE0-D3(BJ) against ωB97M-V": {"on_each_member's_sign": {"agree": 2, "disagree": 0}, "on_each_pair's_order": {"agree": 1, "disagree": 0}, "mean_difference": 0.1, "mean_absolute_difference_as_percent_of_the_mean_size": 3.8, "mean_absolute_difference_in_changes_between_members_as_percent_of_their_mean_size": 21.6}, "r²SCAN-D4 against ωB97M-V": {"on_each_member's_sign": {"agree": 2, "disagree": 0}, "on_each_pair's_order": {"agree": 1, "disagree": 0}, "mean_difference": -0.35, "mean_absolute_difference_as_percent_of_the_mean_size": 3.3, "mean_absolute_difference_in_changes_between_members_as_percent_of_their_mean_size": 8.1}, "LC-ωPBE-D3(BJ) against ωB97M-V": {"on_each_member's_sign": {"agree": 2, "disagree": 0}, "on_each_pair's_order": {"agree": 1, "disagree": 0}, "mean_difference": 0.45, "mean_absolute_difference_as_percent_of_the_mean_size": 5.2, "mean_absolute_difference_in_changes_between_members_as_percent_of_their_mean_size": 29.7}}}, {"quantity": "the product's shortest bond from the centre to that ligand, in Å", "methods_and_checks": ["B3LYP-D4 in C-PCM water, with no outer waters. Each species' form was chosen by ωB97M-V, allowing for outer waters, and so needn't be its lowest without them, or in another method."], "members": [{"member": "n = 1", "note": "In [La(C₂O₄)(H₂O)₇]⁺.", "B3LYP-D4": 2.531}, {"member": "n = 2", "note": "In [La(C₂O₄)₂(H₂O)₄]⁻.", "B3LYP-D4": 2.513}]}]}